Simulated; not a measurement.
{"film": "amorphous In–Ga–Zn oxide (In:Ga:Zn = 3:1:1)", "defect": "one H in an oxygen vacancy", "method": "Plane-wave PAW DFT in VASP 6.6.1, with the potentials In_d, Ga_d_GW, Zn, O and H, at 450 eV, in a periodic amorphous cell of about 72 metal atoms, made self-consistent at the one k-point (¼, ¼, ¼). Each run begins with a rough one in PBEsol, which in a charged cell gives a BRMIX warning, as it starts from neutral atoms. Every run is a single point at a structure that r²SCAN relaxed in our DFT code, in a cell that a learned potential had quenched. A defect's structure is a minimum from a search about one site. It needn't be the lowest there, nor its charge the stable one. The cell has one defect for about 100 O, and a uniform background cancels any charge. Its O are matched to the perfect film's by the least movement, which also names any vacant site, and a distance from the defect is from the nearest of that site and its H. r²SCAN and LAK are meta-GGAs, and HSE06 is a screened hybrid. A shift is a core electron's binding energy, as XPS sees it, less its element's mean in the perfect cell. An initial-state shift has no hole, and is that of the depth of r²SCAN's 1s level, for the metals too. A shift with the hole comes from the cost in total energy of taking an electron from one atom's O 1s, In 3d, Ga 2p or Zn 2p shell and out of the cell, while the valence electrons relax, without spin, and the atoms and the other core electrons are held. That cost less the 1s level's depth is set against its mean over eight O, or two atoms of that metal, drawn at random from the perfect cell, and the difference is added to the initial-state shift. A defect's cell is aligned with the perfect one on the levels of the half of the atoms that lie furthest from the defect. The atoms described are any hydroxyl's O, the nearest metal to any H on metal and, where electrons are trapped, the nearby metal or pair of metals whose spheres gain most s electrons in r²SCAN. Beside an H, those must also match the metals that hold the electrons in our DFT code. If that leaves no O or no metal, the most changed one is added, which is that within 4 Å whose 1s level the defect moves most, up or down. In, Ga and Zn count as bonded to O within 2.65, 2.35 and 2.5 Å, and to H within 2.45, 2.2 and 2.25, and H to O within 1.3.", "film's_making": "The film is modelled by 8 cubic, periodic and stoichiometric cells of 168 atoms, with no surface and no hydrogen of their own. A learned potential cooled each from a melt, at 10 K/ps from 1,900 to 700 K, at no pressure. r²SCAN relaxed the cells to zero pressure, though a cube keeps a shear stress of about 1 GPa, and aged them: it put a vacancy (neutral, and +2) or a proton at each O, or a hydride beside each metal atom, relaxed, undid that and relaxed again, and kept any form that was over 0.04 eV lower with no O–O or metal–metal bond. A wider search can still find lower ones. A sputtered or ALD film isn't made so, and its structure may differ.", "known_errors": "An initial-state shift can have the wrong sign beside a defect: in our first 450 or so defects, r²SCAN's hole added 0.4 to 1.0 eV at a hydroxyl, and took 0.3 to 1.0 eV from a metal with trapped electrons, 0.2 ± 0.1 from a hydride's metal and 0.1 ± 0.2 from an O beside a vacancy. Beside a charged defect that was alone, with no free carriers, the shifts would be roughly 0.2 eV higher for each positive charge and lower for each negative one, which can be 100% of them, and that isn't added. The few drawn atoms leave the zero of the shifts with a hole unsure by about 0.04 eV, or 8% of a shift of 0.5 eV. In five defects' cells, a cutoff of 600 eV or four k-points moved r²SCAN's shifts by at most 0.01 eV, or 2% of their mean size. Between gases, such shifts were within about 5% of those of PySCF with all electrons, though each metal had only two or three gases. No larger cell was tried, and no second code has repeated a film.", "lab_check": "Against hydroxyls' measured O 1s shifts in eight crystalline hydroxides and oxyhydroxides, r²SCAN's were 14% (0.16 eV) off on average, mostly too small, which passes our bar of 25%. LAK's and HSE06's were 12% off. In amorphous InGaZnO₄, ZnGa₂O₄ and ZnAl₂O₄, seven separations of O 1s from a metal's line, less the same in that metal's own oxide, were 92% (0.23 eV) off in r²SCAN, which misses that bar, though the sources themselves scatter by 0.1 to 0.3 eV. The shifts of metal–metal bonds in GaSe and InSe had the right sign and were 33% too small, but are too few for a test. No shift at a vacancy or a hydride was checked.", "series": "XPS shifts: single H atoms in oxygen vacancies in amorphous In–Ga–Zn oxide (In:Ga:Zn = 3:1:1)", "cell": {"name": "cell 7, site 151", "atoms_with_no_defect": "In42 Ga14 Zn14 O98", "side_Å": 12.91, "film's_density_g/cm³": 6.27}, "charge": "+1", "hydrogen_is": "H on metal", "metals_about_the_vacant_site_in_the_perfect_film": "In4", "atoms_within_4_Å_of_the_defect_or_described_below,_by_their_numbers_in_this_cell,_xyz_in_Å": "the vacant site: 0.18 -0.35 0.31; H 167: 0.00 0.00 0.00; In 5: 1.24 -0.31 -1.56; In 7: -1.84 -0.45 -0.75; In 11: 0.47 -2.49 1.07; O 144: 2.18 -1.45 -0.10; In 26: -0.74 1.54 1.59; O 150: -1.30 -2.23 0.10; O 80: -0.69 0.39 -2.40; O 106: 1.27 1.17 2.16; O 139: 0.36 2.63 -0.02; O 153: -2.44 0.52 0.97; O 156: 1.62 -1.80 2.57; In 20: 2.88 -0.42 1.77; Zn 69: -0.21 2.47 -1.89; O 142: 2.15 1.41 -2.21; O 145: 1.44 -2.09 -2.64; In 31: 2.25 2.78 1.03; O 85: 3.80 1.27 0.72; O 143: 1.32 -4.17 0.15", "atoms": [{"line": "O 1s of atom 150", "is": "the most changed O within 4 Å", "neighbours_(and_how_many_O_each_metal_has)": "Ga at 1.87 Å (4 O), In at 2.04 Å (5 O), In at 2.04 Å (4 O)", "from_the_defect_Å": 2.4, "in_the_perfect_film": "Ga at 1.87 Å (5 O), In at 2.03 Å (5 O), In at 2.03 Å (6 O)", "moved_from_there_Å": 0.49, "initial-state_shift_in_r²SCAN_eV": 0.22, "of_which_the_change_from_the_perfect_film_eV": 0.49, "shift_with_the_hole_eV": {"r²SCAN": 0.37, "LAK": 0.38, "HSE06": 0.38}}, {"line": "In 3d of atom 5", "is": "the nearest metal to an H on metal", "neighbours": "O at 2.05, 2.08, 2.09 and 2.22 Å; H at 2.02 Å; nearest metal Zn at 3.15 Å", "from_the_defect_Å": 2.02, "in_the_perfect_film": "O at 2.06, 2.09, 2.12, 2.23 and 2.26 Å; nearest metal Zn at 3.12 Å", "moved_from_there_Å": 0.17, "initial-state_shift_in_r²SCAN_eV": 0.27, "of_which_the_change_from_the_perfect_film_eV": 0.19, "shift_with_the_hole_eV": {"r²SCAN": 0.17, "LAK": 0.15, "HSE06": 0.18}}], "other_atoms_within_4_Å": {"columns": "the atom (and its neighbours), its distance from the defect in Å, its initial-state shift in r²SCAN, and the change in that from the perfect film, in eV", "rows": ["In 7 (4 O and 1 H, was 6 O) 2.04 0.46 0.32", "In 11 (5 O) 2.29 -0.25 0.19", "O 144 (In4) 2.32 -0.11 -0.07", "In 26 (5 O and 1 H, was 6 O) 2.33 0.18 0.06", "O 80 (In3Zn) 2.53 0.58 0.30", "O 106 (In4) 2.64 -0.27 -0.24", "O 139 (In3Zn) 2.66 -0.20 -0.06", "O 153 (In3) 2.68 0.12 0.31", "O 156 (In3) 3.05 -0.92 0.01", "In 20 (6 O, was 5 O) 3.07 -0.78 -0.35", "Zn 69 (4 O) 3.11 -0.10 -0.01", "O 142 (InGaZn) 3.39 0.18 0.02", "O 145 (In4) 3.64 0.15 -0.13", "In 31 (6 O) 3.72 -0.25 0.11", "O 85 (In3GaZn) 3.99 0.13 0.05", "O 143 (In3Zn) 3.99 0.01 -0.08"]}, "initial-state_shifts_in_r²SCAN_of_the_cell's_97_O": {"mean_change_from_the_perfect_film_of_the_11_within_4_Å_eV": 0.05, "greatest_eV": {"here": 0.78, "at_the_same_sites_in_the_perfect_film": 0.7}, "number_over_+0.8_eV": {"here": 0, "at_the_same_sites_in_the_perfect_film": 0}}, "rough_addition_to_the_shifts_beside_the_defect_if_it_were_alone,_with_no_background_or_free_carriers,_as_a_point_charge_in_the_film's_calculated_static_permittivity_eV": 0.19, "mean_seconds_for_one_hole_on_16_vCPUs,_with_the_last_two_starting_from_r²SCAN's_orbitals": {"the start in PBEsol": 266, "r²SCAN": 434, "LAK": 606, "HSE06": 2728}, "run_times": ["r²SCAN ground state, with core levels and field gradients, in VASP, 2 runs (168 atoms): 625 to 662 s each on 16 vCPUs (AMD EPYC, Intel Xeon).", "single points with a core hole in r²SCAN, then LAK, then HSE06, in VASP, 2 runs (168 atoms): 3,109 to 4,963 s each on 16 vCPUs (AMD EPYC).", "LAK ground state, with core levels and field gradients, in VASP (168 atoms): 1,373 s on 16 vCPUs (AMD EPYC).", "HSE06 ground state, with core levels and field gradients, in VASP (168 atoms): 4,558 s on 16 vCPUs (AMD EPYC)."]}